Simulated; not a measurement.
{"formula": "La3SnN", "space_group": "P6_3/mmc", "property": "electric field gradients and quadrupole couplings", "method": {"name": "r²SCAN+rVV10", "program": "dft", "known_error": "In our tests on 74 crystals, none a known magnet or with a U, 83 quadrupole couplings lay typically 10% from the measured ones, but small ones can be far off, and in four salts with nearly degenerate d orbitals Fe's Mössbauer splittings were mostly 1.6 to 3 times too large."}, "notes": ["The gradients are for atoms at rest. Vzz is the tensor's principal value of largest size. A coupling is the size of eQVzz/h, for the isotope's tabulated quadrupole moment Q (Stone, IAEA, INDC(NDS)-0833, 2021).", "Spin–orbit coupling is left out, which can move the gradients at and beside Sn. In our tests it moved some heavy elements' by next to nothing, and Bi's in Bi₂Se₃ by over half.", "The gradients are those of the magnetic state, whose order, uneven filling of the orbitals or slight distortion can give a site a gradient or an asymmetry that the structure's symmetry forbids. Where it makes a site's atoms differ, the largest is given. An NQR line leaves out the hyperfine field of that order, which would split it."], "caution": "Some of these results are doubtful; see the notes after them.", "values": {"sites": {"La": {"Vzz_1e21_V_per_m2": 9.85, "asymmetry": 0.25, "isotope": "139La", "quadrupole_coupling_size_MHz": 49.1, "highest_NQR_line_MHz": 10.4}, "Sn": {"Vzz_1e21_V_per_m2": 0.22, "asymmetry": 0.0}, "N": {"Vzz_1e21_V_per_m2": -0.53, "asymmetry": 0.0, "Vzz_axis": "along c", "isotope": "14N", "quadrupole_coupling_size_MHz": 0.263, "highest_NQR_line_MHz": 0.197}}}, "structure": {"cell": {"a": 7.119, "c": 6.04}, "sites": [["La", "6h", 0.835, 0.67, 0.25], ["Sn", "2c", "1/3", "2/3", 0.25], ["N", "2a", 0, 0, 0]], "relaxed_in": "r²SCAN+rVV10", "starting_structure": "a calculated one from the Alexandria database"}, "ground_state": {"method": "r²SCAN+rVV10", "program": "dft", "energy_above_hull_meV_per_atom": 35, "magnetic_order": "ferromagnetic", "kind_of_order_is_decided_in_this_method": false}, "notes_on_the_results": {"notes": ["By Löwdin's projections, N's p orbital along the axis of Vzz holds 1.34 electrons, and the two across it 1.35 each on average. These counts move charge from anions to cations, so they compare only between sites with like neighbours, and to about 0.03 electron. In our tests an imbalance of under 0.2 electron followed the gradient poorly.", "At La and Sn, a coarser mesh of k-points may change the gradient by up to a quarter, or by 0.04 × 10²¹ V/m² where it is small.", "The remaining notes are on the crystal's structure and ground state.", "The crystal lies 35 meV per atom above another structure of this formula, one from the Materials Project in space group Pm-3m.", "DFT often gives a metal weak moments that the real one lacks, so this one's may not be real."]}, "run_times": {"this_property": ["r²SCAN+rVV10 single point with electric field gradients, 2 runs (10 atoms, spin-polarised): 43 s (891 k-points) and 54 s (2,016 k-points) on 16 vCPUs.", "r²SCAN+rVV10 single point (10 atoms, 392 k-points, spin-polarised): 28 s on 16 vCPUs (AMD EPYC).", "Together these used 33 vCPU-minutes."]}}